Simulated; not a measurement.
{"formula": "SrMg2Ag3", "space_group": "Cmcm", "property": "plasma frequency and Fermi velocity", "method": {"name": "r²SCAN", "program": "The DFT code and BoltzTraP2 26.3.1", "known_error": "In our tests on 28 metals, its plasma frequencies missed the measured ones by 13% in the median and were mostly too high, most of all in the magnets Fe and FeSn, at 1.7 and 2.6 times the measured."}, "notes": ["BoltzTraP2 interpolated the bands from 6144 irreducible k-points. The sums over the Fermi surface are at 300 K, without spin–orbit coupling. The plasma frequency is Drude's, unscreened. All electrons are taken to have one mean free path λ, which isn't calculated. Correlations that make electrons heavier are left out."], "structure": {"cell": {"a": 10.851, "b": 9.179, "c": 5.788}, "sites": [["Sr", "4c", 0, 0.201, 0.25], ["Mg", "8e", 0.2822, 0, 0], ["Ag", "4c", 0, 0.5647, 0.25], ["Ag", "8g", 0.1904, 0.768, 0.25]], "relaxed_in": "r²SCAN", "starting_structure": "a calculated one from the Alexandria database"}, "values": {"plasma_frequency_eV": 4.42, "rms_fermi_velocity_1e5_m_per_s": 6.45, "resistivity_times_mean_free_path_1e-16_ohm_m2": 17.5, "lowest_plasma_frequency_eV": 3.83, "highest_plasma_frequency_eV": 4.83, "resistivity_times_mean_free_path_along_best_axis_1e-16_ohm_m2": 15.6, "resistivity_times_mean_free_path_along_worst_axis_1e-16_ohm_m2": 22.9}, "ground_state": {"method": "r²SCAN", "program": "dft", "energy_above_hull_meV_per_atom": 55, "magnetic_order": "none"}, "notes_on_the_results": {"notes": ["The plasma frequency is 4.83 eV along b, 4.54 along c and 3.83 along a, with a root mean square of 4.42. On their own k-mesh, these sums have 0.43 states per eV and atom at the Fermi level.", "The resistivity times λ is 15.6 × 10⁻¹⁶ Ω m² along c, 15.8 along b and 22.9 along a, with a harmonic mean of 17.5."]}, "run_times": {"this_property": ["r²SCAN single point with band energies, 18 runs (12 atoms, 180 k-points): from 14 s (bands at 54 k-points) to 83 s (bands at 1,024 k-points) on 16 vCPUs, summing to 12 min.", "BoltzTraP2, band interpolation and Boltzmann transport, 5 runs (12 atoms, 6 bands): from 5 s (54 irreducible k-points) to 36 s (2,253 irreducible k-points) on 4 vCPUs (AMD EPYC), summing to 63 s.", "BoltzTraP2, band interpolation and Boltzmann transport (12 atoms, 6 bands, 6,144 irreducible k-points): 2.0 min on 32 vCPUs (AMD EPYC).", "Together these used 4.3 vCPU-hours."]}}